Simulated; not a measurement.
{"material": "amorphous Ge₅₁Ta₄₉ oxide", "family": "optical oxide films and glasses", "design": {"base": "Ge", "second": "Ta", "second_percent": 49, "third": null, "third_percent": 0, "fourth": null, "fourth_percent": 0}, "nominal_atomic_percent": {"Ge": 15.72, "O": 69.18, "Ta": 15.1}, "method": "One cell of this glass, which learned potentials quenched from the melt and DFT then relaxed. One cell's values scatter about the glass's. Springs kept the hot anions from pairing. So fast a quench leaves more disorder than a real glass has, and the composition may really crystallise or unmix. VASP then calculated the cells in r²SCAN+rVV10 at one k-point, without spin. A cell counts as relaxed if no force is over 0.15 eV/Å. A learned potential proposes how the ions follow a strain or a field, and directions in which it slides are pinned. That can leave one cell's modulus a fifth too high. The moduli are Voigt's averages, an upper bound. Neighbours are counted within 1.32 times the cation's usual distance to its three nearest anions, and their means are over the cations. The mean bond length averages each kind of bond's median. The formation energy is from the elements' crystals and molecules, whose runs had their own cutoff and k-meshes, with no correction. The electrons' responses are plain r²SCAN's. The spectrum is of independent electrons on a finer mesh, with the empty bands raised by HSE06's shift. Tauc's line is fitted where α is 30,000 to 200,000 per cm, and no gap is given where it ends well below the cells' lowest transitions. The index is at 633 nm, from ε∞ in a finite field, with that spectrum's dispersion.", "check_against_measurements": {"summary": "Against measurements on dense films and bulk glasses of oxides and oxynitrides, this method's mean error, and its root-mean-square error in a change, were: density 1% low and 5% (45 cases); Young's modulus 18% low and 21% (29 cases); index 1% high and 3% (34 cases); dielectric constant κ 3% low and 37% (76 cases); Tauc gap 13% low and 23% (31 cases, and 1 with no value). Over amorphous materials of all sorts, they were 1% high and 2% for 50 bond lengths, and 1% high and 13% for 53 coordination numbers. No formation energy or thermal conductivity was compared.", "properties": {"density": {"bar": "met", "least_change_taken_as_resolved": "12%"}, "Young's modulus": {"bar": "missed, with an error in a change of 21% (23% among films), against a bar of 11% and 64% for predicting no change", "least_change_taken_as_resolved": "26%"}, "refractive index": {"bar": "missed, with an error in a change of 4.1% among films, against a bar of 3.5% and 19% for predicting no change", "least_change_taken_as_resolved": "7%"}, "dielectric constant κ": {"bar": "missed, with an error in a change of 37% (45% among films), against a bar of 15% and 90% for predicting no change", "least_change_taken_as_resolved": "57%"}, "Tauc gap": {"bar": "missed, with an error in a change of 23%, against a bar of 9% and 39% for predicting no change", "least_change_taken_as_resolved": "26%"}, "mean bond length": {"bar": "missed, with an error in a change of 2.7% among films, against a bar of 2% and 22% for predicting no change", "least_change_taken_as_resolved": "4%"}, "mean coordination number": {"bar": "missed, with an error in a change of 13% (15% among films), against a bar of 10% and 69% for predicting no change", "least_change_taken_as_resolved": "17%"}}}, "atoms_in_the_cell": {"Ge": 16, "O": 72, "Ta": 16}, "density_g_per_cm3": 5.712, "youngs_modulus_gpa": 69.4, "mean_coordination": 4.812, "mean_bond_length_angstrom": 1.867, "formation_energy_ev_per_atom": -2.415, "bulk_modulus_gpa": 38.042, "shear_modulus_gpa": 29.015, "failures": [], "structure_from_the_learned_potential": {"cubic_cell_side_angstrom": 11.631, "positions_angstrom": {"Ge": [[11.053, 7.34, 8.141], [6.478, 1.345, 8.287], [8.805, 2.499, 1.697], [2.195, 10.341, 10.671], [11.465, 1.695, 7.117], [5.288, 7.116, 11.213], [8.816, 9.392, 8.555], [2.853, 2.588, 5.44], [2.343, 7.249, 9.768], [1.113, 6.798, 1.176], [2.653, 11.296, 1.934], [1.532, 4.557, 3.229], [4.469, 0.931, 10.371], [5.296, 4.255, 5.07], [4.355, 6.32, 7.563], [6.88, 10.474, 6.488]], "O": [[3.85, 8.005, 4.035], [0.652, 6.827, 9.233], [7.029, 11.616, 5.141], [9.397, 1.618, 5.324], [1.387, 5.534, 4.824], [11.285, 5.827, 0.873], [2.01, 10.676, 3.397], [7.606, 1.54, 9.587], [6.357, 10.073, 2.761], [7.676, 1.509, 0.89], [11.382, 9.818, 4.517], [6.141, 11.299, 7.837], [6.556, 6.001, 10.697], [11.599, 4.618, 8.042], [6.293, 7.402, 2.791], [10.474, 1.905, 1.925], [0.579, 10.965, 10.916], [6.002, 6.219, 8.114], [7.847, 8.011, 9.06], [2.318, 0.966, 5.591], [0.11, 0.866, 3.947], [6.132, 8.47, 0.253], [4.194, 7.411, 9.895], [9.815, 4.822, 5.716], [4.533, 5.474, 6.038], [8.017, 4.429, 8.247], [10.793, 7.167, 3.649], [9.145, 5.684, 10.423], [8.453, 9.844, 6.9], [10.972, 10.745, 1.828], [1.044, 2.167, 8.318], [7.996, 10.297, 0.622], [2.423, 3.201, 3.872], [5.839, 0.056, 10.992], [2.112, 6.154, 2.502], [1.714, 3.864, 1.531], [0.462, 8.339, 1.627], [2.863, 10.082, 0.669], [5.847, 9.131, 6.087], [8.759, 2.828, 3.434], [9.721, 0.618, 11.222], [8.709, 4.155, 1.123], [4.455, 6.448, 0.988], [2.896, 5.784, 8.489], [11.463, 7.162, 6.43], [2.173, 3.806, 10.214], [4.461, 10.855, 4.84], [8.545, 7.265, 1.097], [10.503, 8.934, 8.571], [1.636, 0.956, 1.29], [10.017, 2.459, 7.81], [3.761, 2.014, 11.556], [11.366, 4.209, 3.497], [8.379, 10.621, 9.648], [6.99, 3.915, 5.038], [4.617, 2.65, 5.308], [3.15, 11.544, 9.84], [6.468, 1.603, 3.463], [4.228, 0.339, 2.295], [2.121, 6.712, 11.424], [0.079, 2.782, 5.724], [8.983, 9.078, 2.863], [0.308, 2.15, 11.232], [4.853, 4.975, 3.502], [11.61, 0.048, 6.633], [3.754, 7.865, 7.026], [7.066, 2.082, 6.838], [4.937, 1.886, 8.954], [2.091, 8.991, 9.605], [2.66, 3.633, 6.846], [2.28, 9.84, 5.952], [9.606, 6.291, 8.087]], "Ta": [[7.557, 2.044, 4.995], [5.58, 11.547, 3.53], [10.835, 9.156, 2.874], [3.974, 9.077, 5.571], [9.735, 4.316, 7.519], [11.236, 6.002, 4.976], [4.645, 6.695, 2.827], [1.99, 2.698, 0.163], [7.425, 8.883, 1.634], [10.712, 2.356, 4.07], [7.617, 6.157, 9.116], [7.788, 0.223, 10.997], [9.44, 5.763, 0.567], [1.115, 11.128, 5.105], [11.293, 0.486, 0.484], [1.673, 3.951, 8.407]]}}, "structure_relaxed_by_dft": {"cubic_cell_side_angstrom": 11.484, "positions_angstrom": {"Ge": [[10.682, 6.795, 8.091], [6.602, 1.49, 8.139], [8.676, 2.43, 1.588], [2.141, 10.162, 10.366], [11.448, 1.64, 7.119], [5.233, 7.159, 11.131], [8.69, 9.119, 8.431], [2.746, 2.672, 5.583], [2.371, 7.119, 9.609], [1.148, 6.711, 1.187], [2.624, 11.104, 1.836], [1.568, 4.497, 3.245], [4.414, 0.842, 10.018], [5.164, 4.25, 4.931], [4.334, 6.264, 7.337], [7.032, 10.445, 6.284]], "O": [[3.768, 8.012, 4.008], [0.704, 6.275, 8.927], [7.065, 0.181, 4.98], [9.312, 1.516, 5.118], [1.274, 5.457, 4.801], [11.171, 5.731, 0.916], [2.097, 10.478, 3.351], [7.616, 1.485, 9.528], [6.299, 10.047, 2.796], [7.477, 1.354, 1.004], [11.33, 9.65, 4.551], [6.272, 11.329, 7.585], [6.452, 5.959, 10.675], [11.007, 4.396, 7.978], [6.168, 7.339, 2.847], [10.314, 1.792, 1.937], [0.566, 10.872, 10.658], [5.87, 5.775, 7.963], [7.484, 7.867, 8.713], [2.343, 1.005, 5.69], [0.277, 0.839, 3.866], [6.13, 8.46, 0.32], [4.154, 7.543, 9.834], [9.541, 4.46, 5.598], [4.419, 5.653, 5.69], [7.891, 4.111, 8.719], [10.567, 7.009, 3.606], [9.154, 6.084, 10.253], [8.565, 9.769, 6.79], [10.855, 10.551, 1.807], [1.072, 2.302, 8.312], [8.018, 10.119, 0.717], [2.505, 3.194, 3.931], [5.738, 11.459, 10.76], [2.172, 6.093, 2.521], [1.775, 3.8, 1.567], [0.528, 8.245, 1.666], [2.83, 9.934, 0.518], [5.982, 9.133, 5.83], [8.63, 2.945, 3.303], [9.554, 0.646, 11.103], [8.669, 3.983, 0.775], [4.317, 6.548, 1.025], [2.962, 5.794, 8.399], [11.134, 6.848, 6.385], [2.019, 3.955, 10.129], [4.446, 10.916, 4.815], [8.462, 7.106, 1.329], [10.283, 8.408, 8.65], [1.583, 0.93, 1.262], [9.86, 2.101, 7.738], [3.59, 1.884, 11.16], [11.232, 4.115, 3.412], [8.298, 10.327, 9.575], [6.881, 4.058, 4.976], [4.541, 2.748, 5.58], [3.195, 11.201, 9.424], [6.198, 1.878, 3.472], [4.188, 0.354, 2.14], [2.058, 6.558, 11.234], [0.16, 2.7, 5.672], [8.863, 9.026, 3.048], [0.223, 2.182, 11.111], [4.763, 4.805, 3.297], [0.067, 11.473, 6.613], [3.94, 7.92, 7.025], [7.387, 2.388, 6.813], [4.975, 1.91, 8.713], [1.781, 8.755, 9.399], [2.441, 3.892, 6.821], [2.364, 9.767, 5.974], [9.1, 5.991, 7.757]], "Ta": [[7.514, 2.214, 4.814], [5.5, 0.084, 3.453], [10.723, 8.995, 2.945], [4.059, 9.079, 5.508], [9.234, 3.852, 7.422], [10.917, 5.747, 4.895], [4.504, 6.616, 2.862], [1.922, 2.697, 0.115], [7.363, 8.759, 1.791], [10.641, 2.277, 4.003], [7.435, 5.997, 9.029], [7.675, 0.09, 10.89], [9.345, 5.714, 0.534], [1.207, 11.007, 5.077], [11.147, 0.439, 0.478], [1.408, 4.221, 8.379]]}}, "run_times": ["melt and quench on the learned potential PET-MAD-S 1.6 (with VASP's single points, to correct its pressure), 6 runs (97 to 104 atoms): 8,005 to 14,475 s each on 4 vCPUs (AMD EPYC, Intel Xeon).", "r²SCAN+rVV10 relaxation in VASP, 6 runs (97 to 104 atoms): 1,177 to 3,956 s each on 16 vCPUs (AMD EPYC, Intel Xeon).", "r²SCAN response to a field in VASP, 4 runs (97 to 104 atoms): 1,537 to 3,953 s each on 16 vCPUs (AMD EPYC, Intel Xeon).", "r²SCAN response to a field in VASP (again, by damped steps, as the Born charges had missed their sum rule) (104 atoms): 3,497 s on 16 vCPUs (AMD EPYC).", "r²SCAN+rVV10 force constants in VASP, 4 runs (97 to 104 atoms): 875 to 1,981 s each on 16 vCPUs (AMD EPYC).", "r²SCAN+rVV10 elastic constants in VASP, 5 runs (97 to 104 atoms): 1,348 to 2,736 s each on 16 vCPUs (AMD EPYC, Intel Xeon).", "HSE06 levels in VASP, 4 runs (97 to 104 atoms): 273 to 478 s each on 16 vCPUs (AMD EPYC, Intel Xeon).", "r²SCAN optical spectrum in VASP, 4 runs (97 to 104 atoms): 493 to 1,170 s each on 16 vCPUs (AMD EPYC).", "r²SCAN+rVV10 elastic constants in VASP, with no result: 1,988 s on 16 vCPUs (AMD EPYC)."]}